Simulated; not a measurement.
{"formula": "Mg5PdGa4", "space_group": "P4/mmm", "property": "orbital make-up of the electronic states", "method": {"name": "r²SCAN, with Löwdin's projections of the states", "program": "our DFT code", "known_error": "In our tests on 61 crystals, our DFT code and VASP agreed within 0.05 eV on a centre and 1 point on a share nine times in ten, but another choice of orbitals often changes a share by 10 to 60% of itself, and typically moves a centre by 0.1 eV, or by 0.3 for an early metal's d and 0.7 for a metal's p."}, "notes": ["Our DFT code projects the states on free atoms' orbitals, made orthogonal by Löwdin's method, and our own script averages over energy, so counts and shares are approximate.", "A shell's centre is the mean energy of the middle 80% of its filled states, over all its element's atoms, and its marks are the means around their 10% and 90% points. Its count includes its share of the bonds, so a formally empty shell has one too.", "Energies are from the Fermi level, and states are counted down to −12 eV, or −17 for Ga 4s and Ga 4p. A shell may have gaps between its marks, so its centre is a mean and needn't be a level. Weight in a distant band can pull a mark far out, and the centre too.", "Densities of states are of both spins, and are converged to about 5%, except beside narrow peaks and in dips. Those at the Fermi level are averaged over about 0.1 eV, so beside a steep edge they take in its tail.", "The rest of the states lies in shells that aren't named, such as most elements' outer s, or in no orbital, as between the atoms. Most metals' empty p shells aren't projected on, so their neighbours' counts and shares take in part of that weight."], "structure": {"cell": {"a": 3.246, "c": 17.068}, "sites": [["Mg", "1a", 0, 0, 0], ["Mg", "2g", 0, 0, 0.2093], ["Mg", "2g", 0, 0, 0.4126], ["Pd", "1d", 0.5, 0.5, 0.5], ["Ga", "2h", 0.5, 0.5, 0.105], ["Ga", "2h", 0.5, 0.5, 0.3124]], "relaxed_in": "r²SCAN", "starting_structure": "a calculated one from the Alexandria database"}, "values": {"filled_shells": {"Pd 4d": {"electrons_per_atom": 9.6, "centre_eV": -3.33, "lower_mark_eV": -4.4, "upper_mark_eV": -2.2}, "Ga 4s": {"electrons_per_atom": 1.6, "centre_eV": -6.0, "lower_mark_eV": -8.9, "upper_mark_eV": -1.5}, "Ga 4p": {"electrons_per_atom": 2.8, "centre_eV": -3.05, "lower_mark_eV": -7.1, "upper_mark_eV": -0.6}}, "states_at_the_fermi_level_per_eV_per_atom": 0.31, "mean_states_per_eV_per_atom_in_ranges_from_the_fermi_level": {"−1.5 to 0 eV": 0.32, "−0.3 to 0 eV": 0.32, "0 to 0.3 eV": 0.3, "0 to 1.5 eV": 0.34}, "shares_at_the_fermi_level_percent": {"Ga 4p": 57, "Ga 4s": 14, "Pd 4d": 5, "the rest": 24}, "states_at_the_fermi_level_per_eV_per_atom_of_its_element": {"Pd 4d": 0.16, "Ga 4s": 0.11, "Ga 4p": 0.44}}, "ground_state": {"method": "r²SCAN", "program": "our DFT code", "energy_above_hull_meV_per_atom": 55, "magnetic_order": "none"}, "notes_on_the_results": {"notes": ["Within 1.5 eV of the Fermi level the density of states, per eV and atom and averaged over about 0.1 eV, is highest (0.38) at +1.35 eV. Within 1.5 eV of the Fermi level it is lowest (0.28) at −0.55 eV."]}, "run_times": {"this_property": ["Our DFT code, r²SCAN single point with density of states (10 atoms, 363 k-points, 1,600-point k-mesh for the density of states): 30 s on 16 vCPUs (Intel Xeon)."]}}